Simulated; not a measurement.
{"property": "binding energies and charge levels of a defect pair", "host": "4H-SiC", "formula": "SiC", "space_group": "P6_3mc", "defect": "Mg on a site of Si next to an interstitial C", "symbol": "Mg_Si–C_i", "method": "The defects' values and the gaps are calculated by DFT, and not measured. The main ones are the hybrid HSE06's, with r²SCAN's beside them where those were obtained. The program is the DFT code, a plane-wave PAW code, at 420 eV, with one mean-value k-point in each supercell. In every functional the cell is held at r²SCAN's lattice, and the host's sites and the distances between them are r²SCAN's. At each charge r²SCAN relaxed many starts in the small cell (sites, bonds made or broken, spins and random moves), and the best of those in the main cell. HSE06 then relaxed the best few at the charges that might be stable, with further starts where a carrier might settle on one atom. In the main cell the lowest states' energies add r²SCAN's change from that k-point to a 2×2×2 mesh. Charged cells have Kumagai and Oba's correction (Phys. Rev. B 89, 195205), by our own code, with the static permittivity. Band edges are the perfect crystal's in the same functional, a hybrid's from a coarse mesh plus r²SCAN's change to a fine one, and they aren't shifted to the measured gap. As a check of the size, r²SCAN's lowest structures were relaxed again in the large cell. There is no spin–orbit coupling, dispersion term or vibrational energy. Each run's spin is collinear and fixed. Open shells with no net spin were tried only on dangling bonds in a covalent crystal, or where some moments had turned over by themselves. Holes on separate anions were mostly tried only with parallel spins, so their net spin is undecided.", "known_error": "Against 60 measured levels of pairs, most of them in Si and none a deep one in an oxide, this method's HSE06 missed by 0.09 eV on average and by at most 0.42, so close levels or spins may be in the wrong order, and 14 of the 60 came out metastable or at or beyond a band's edge. Against 18 measured binding energies HSE06 missed by 0.21 eV on average and by at most 0.74, nearly always binding too strongly. Other functionals' values weren't checked against measurements. Levels in wide-gap oxides and nitrides are probably less sure, since they move with the share of exact exchange. The large cell moved about 95% of r²SCAN's levels and bindings by 0.09 eV or less, though it tends to move a layered host's further. Searching 61 defects again, with three times the random moves, found a lower state in HSE06 for 5 of them, by 0.2 to 0.5 eV, and at 7 of 183 stable charges.", "definitions": "The two parts are nearest neighbours of their kinds of site, and an interstitial lies beside its partner or on an atom beside it. A binding energy is the separate parts' energy less the pair's, so it's positive where they attract. At a fixed charge the parts share it in the cheapest way that their counted states allow, which may leave a hole (h⁺) or an electron (e⁻) to the crystal. At a given Fermi level each has its own stable charge, and electrons come and go at that level. A neutral defect is the lowest of its neutral state and its charged ones with their carriers given to the crystal, at the band's edge or self-trapped. Each charge has the lowest sites, shape and spin that were found for it, so a level may join states on unlike sites. Levels are thermodynamic. Stable charges, structures and unlabelled values are HSE06's. A level at or just beyond an edge is of a localised state, and may lie inside the real gap, above all where HSE06's is too narrow. Another functional's values are for the same charges, from its own valence band, and may lie outside its own gap. They're left out where no such state was obtained in it, or its lowest isn't counted. A state isn't counted if a carrier has over 30% of its weight spread on the far half of the atoms, so shallow, hydrogen-like levels are missing, and such a donor or acceptor shows as charged across the gap. Nor is one in which the host breaks down at an extreme charge, by joining its anions with more holes than the parts bring or by further atoms leaving their sites, though most that have a milder charge's shape do count, as do most pairs with v_O at +2. Such states weren't searched in full. A state's energy is its cell's less the perfect cell's, with its electrons exchanged at the valence band's top and no reservoir for its atoms. Its nearest atoms are in Å from its middle. An atom's moment is the spin in its share of the cell, which can be a neighbour's dangling bond's. A small v is a vacancy.", "notes_with_values_in_HSE06_unless_they_name_another_method": ["Some of these results are doubtful; see the notes after them."], "band_gap_eV": {"HSE06": 3.14, "r2SCAN": 2.6}, "binding_energies": {"at_fixed_charge": [{"reaction": "Mg_Si(0) + C_i(+2) → Mg_Si–C_i(+2)", "binding_eV": {"HSE06": 2.68, "r2SCAN": 2.26, "r2SCAN_in_the_large_cell": 2.26}}, {"reaction": "Mg_Si(-1) + C_i(+2) → Mg_Si–C_i(+1)", "binding_eV": {"HSE06": 2.57, "r2SCAN": 2.13, "r2SCAN_in_the_large_cell": 2.15}}, {"reaction": "Mg_Si(-1) + C_i(+1) → Mg_Si–C_i(0)", "binding_eV": {"HSE06": 2.63, "r2SCAN": 2.46, "r2SCAN_in_the_large_cell": 2.47}}, {"reaction": "Mg_Si(-2) + C_i(+1) → Mg_Si–C_i(-1)", "binding_eV": {"HSE06": 1.91, "r2SCAN": 1.82, "r2SCAN_in_the_large_cell": 1.81}}, {"reaction": "Mg_Si(-2) + C_i(0) → Mg_Si–C_i(-2)", "binding_eV": {"HSE06": 0.96, "r2SCAN": 0.84, "r2SCAN_in_the_large_cell": 0.81}}], "by_fermi_level_in_HSE06": [{"fermi_level": "the valence band's top", "reaction": "Mg_Si(+1) + C_i(+2) + e⁻ → Mg_Si–C_i(+2)", "binding_eV": {"HSE06": 2.36}}, {"fermi_level": "mid-gap", "reaction": "Mg_Si(-2) + C_i(0) → Mg_Si–C_i(0) + 2 e⁻", "binding_eV": {"HSE06": 2.21}}, {"fermi_level": "the conduction band's bottom", "reaction": "Mg_Si(-2) + C_i(-2) → Mg_Si–C_i(-2) + 2 e⁻", "binding_eV": {"HSE06": 0.0}}], "between_neutral_defects_in_HSE06": {"binding_eV": {"HSE06": 3.51}, "with_their_carriers_in_the_crystal": []}}, "stable_charges_in_HSE06": [2, 1, 0, -1, -2], "charge_transition_levels": [{"transition": "(+2/+1)", "above_valence_band_eV": {"HSE06": 0.8, "r2SCAN": 0.56, "r2SCAN_in_the_large_cell": 0.55}, "below_conduction_band_in_HSE06_eV": 2.34}, {"transition": "(+1/0)", "above_valence_band_eV": {"HSE06": 0.93, "r2SCAN": 0.3, "r2SCAN_in_the_large_cell": 0.31}, "below_conduction_band_in_HSE06_eV": 2.21}, {"transition": "(0/-1)", "above_valence_band_eV": {"HSE06": 1.87, "r2SCAN": 1.52, "r2SCAN_in_the_large_cell": 1.5}, "below_conduction_band_in_HSE06_eV": 1.27}, {"transition": "(-1/-2)", "above_valence_band_eV": {"HSE06": 2.51, "r2SCAN": 2.13, "r2SCAN_in_the_large_cell": 2.11}, "below_conduction_band_in_HSE06_eV": 0.63}], "parts_alone": {"Mg_Si": {"stable_charges_in_HSE06": [1, 0, -1, -2], "charge_transition_levels": [{"transition": "(+1/0)", "above_valence_band_eV": {"HSE06": 0.32, "r2SCAN": 0.02, "r2SCAN_in_the_large_cell": 0.07}, "below_conduction_band_in_HSE06_eV": 2.82}, {"transition": "(0/-1)", "above_valence_band_eV": {"HSE06": 0.69, "r2SCAN": 0.43, "r2SCAN_in_the_large_cell": 0.44}, "below_conduction_band_in_HSE06_eV": 2.45}, {"transition": "(-1/-2)", "above_valence_band_eV": {"HSE06": 1.15, "r2SCAN": 0.88, "r2SCAN_in_the_large_cell": 0.84}, "below_conduction_band_in_HSE06_eV": 1.99}]}, "C_i": {"stable_charges_in_HSE06": [2, 1, 0, -1, -2], "charge_transition_levels": [{"transition": "(+2/+1)", "above_valence_band_eV": {"HSE06": 0.99, "r2SCAN": 0.63, "r2SCAN_in_the_large_cell": 0.63}, "below_conduction_band_in_HSE06_eV": 2.15}, {"transition": "(+1/0)", "above_valence_band_eV": {"HSE06": 1.56, "r2SCAN": 1.15, "r2SCAN_in_the_large_cell": 1.11}, "below_conduction_band_in_HSE06_eV": 1.58}, {"transition": "(0/-1)", "above_valence_band_eV": {"HSE06": 2.54, "r2SCAN": 2.18, "r2SCAN_in_the_large_cell": 2.23}, "below_conduction_band_in_HSE06_eV": 0.6}, {"transition": "(-1/-2)", "above_valence_band_eV": {"HSE06": 2.78, "r2SCAN": 2.41, "r2SCAN_in_the_large_cell": 2.27}, "below_conduction_band_in_HSE06_eV": 0.36}]}}, "states": [{"method": "HSE06, with r²SCAN's change to the finer mesh in its energy", "charge": 4, "stable_for_fermi_levels_eV": null, "net_spin_μB": 2, "structure": "One Mg lies between the sites, with 7 C at 2.04 to 2.62 Å and 4 Si at 2.35 to 2.64 Å. One C lies 0.99 Å from a 4-fold site of Si, with 2 C at 1.32 to 1.33 Å and 1 Mg at 2.25 Å. Those two atoms are 2.25 Å apart. Of the host's other atoms, these have drawn apart: Si–C from 1.89 to 2.50 Å. Its largest moments, in μB, are 0.61 on C, 0.60 on C and 0.10 on Mg.", "energy_eV": {"HSE06": -1531.115}, "of_which_Kumagai_Oba_correction_eV": 2.74}, {"method": "HSE06, with r²SCAN's change to the finer mesh in its energy", "charge": 3, "stable_for_fermi_levels_eV": null, "net_spin_μB": 1, "structure": "One Mg lies 0.94 Å from a 4-fold site of Si, with 5 C at 1.96 to 2.27 Å and 2 Si at 2.51 Å. One C lies between the sites, with 2 C at 1.32 to 1.34 Å and 1 Mg at 2.05 Å. Those two atoms are 2.05 Å apart. Its largest moments, in μB, are 0.52 on C.", "energy_eV": {"HSE06": -1531.867}, "of_which_Kumagai_Oba_correction_eV": 1.595}, {"method": "HSE06, with r²SCAN's change to the finer mesh in its energy", "charge": 2, "stable_for_fermi_levels_eV": [0.0, 0.8], "net_spin_μB": 0, "structure": "One Mg lies 0.92 Å from a 4-fold site of Si, with 5 C at 1.95 to 2.28 Å and 2 Si at 2.50 to 2.51 Å. One C lies between the sites, with 2 C at 1.32 to 1.33 Å and 1 Mg at 2.04 Å. Those two atoms are 2.04 Å apart.", "energy_eV": {"HSE06": -1532.266}, "of_which_Kumagai_Oba_correction_eV": 0.745, "nearest_atoms": ["Mg 0.57 -0.33 -0.78", "C -0.57 0.33 0.78", "C 0.06 -0.03 1.87", "C -1.30 0.75 -0.26", "C 0.20 -2.25 -0.71", "C 2.04 0.96 -0.71", "C 0.26 -0.15 -3.03", "Si -1.49 -1.09 2.61", "Si 0.20 1.84 2.61", "Si 0.20 -2.08 -2.53", "Si 1.90 0.86 -2.54", "Si -1.31 2.69 0.11", "Si -3.00 -0.21 0.11"], "next_state_found": {"method": "HSE06, with r²SCAN's change to the finer mesh in its energy", "higher_by_eV": {"HSE06": 0.16}, "net_spin_μB": 0, "structure": "One Mg lies 0.85 Å from a 4-fold site of Si, with 5 C at 1.93 to 2.47 Å and 2 Si at 2.63 to 2.65 Å. One C lies between the sites, with 2 C at 1.32 Å and 1 Mg at 2.04 Å. Those two atoms are 2.04 Å apart."}}, {"method": "HSE06, with r²SCAN's change to the finer mesh in its energy", "charge": 1, "stable_for_fermi_levels_eV": [0.8, 0.93], "net_spin_μB": 1, "structure": "One Mg lies between the sites, with 5 C at 1.89 to 2.11 Å and 3 Si at 2.32 to 2.55 Å. One C lies 0.90 Å from a 4-fold site of Si, with 3 C at 1.52 to 1.66 Å and 1 Mg at 1.90 Å. Those two atoms are 1.90 Å apart. Its largest moments, in μB, are 0.53 on C.", "energy_eV": {"HSE06": -1531.469}, "of_which_Kumagai_Oba_correction_eV": 0.221, "nearest_atoms": ["Mg 0.54 0.31 -0.72", "C -0.54 -0.31 0.72", "C 0.04 0.02 2.09", "C -1.38 0.82 -0.15", "C 0.02 -1.61 -0.15", "C 2.16 1.25 -0.53", "C 0.21 0.12 -2.80", "Si 1.97 1.14 -2.35", "Si -1.47 -0.85 2.86", "Si -3.01 0.03 0.35", "Si -1.48 -2.62 0.35", "Si 0.11 -1.71 -2.22", "Si -1.42 0.95 -2.22"], "next_state_found": {"method": "HSE06, with r²SCAN's change to the finer mesh in its energy", "higher_by_eV": {"HSE06": 0.19}, "net_spin_μB": 1, "structure": "One Mg lies between the sites, with 5 C at 1.95 to 2.31 Å and 2 Si at 2.46 Å. One C lies 0.99 Å from a 4-fold site of Si, with 2 C at 1.38 to 1.40 Å and 1 Mg at 1.96 Å. Those two atoms are 1.96 Å apart. Its largest moments, in μB, are 0.46 on C."}}, {"method": "HSE06, with r²SCAN's change to the finer mesh in its energy", "charge": 0, "stable_for_fermi_levels_eV": [0.93, 1.87], "net_spin_μB": 0, "structure": "One Mg lies on a 4-fold site of Si, with 5 C at 2.03 to 2.26 Å. One C lies 0.67 Å from a 4-fold site of C, with 1 C at 1.23 Å, 2 Si at 1.88 to 1.92 Å and 1 Mg at 2.26 Å. Those two atoms are 2.26 Å apart. Of the host's other atoms, these have drawn apart: Si–C from 1.89 to 2.51 Å.", "energy_eV": {"HSE06": -1530.543}, "of_which_Kumagai_Oba_correction_eV": 0, "nearest_atoms": ["C 0.28 -0.96 -0.52", "Mg -0.28 0.96 0.52", "C -0.75 -1.20 0.10", "Si -0.20 -1.04 -2.35", "Si 1.51 -2.03 0.49", "C -2.01 1.67 -0.26", "C 1.47 1.68 -0.26", "C -0.29 0.68 2.55"], "next_state_found": {"method": "HSE06, with r²SCAN's change to the finer mesh in its energy", "higher_by_eV": {"HSE06": 0.04}, "net_spin_μB": 0, "structure": "One Mg lies 0.40 Å from a 4-fold site of Si, with 5 C at 2.02 to 2.49 Å. One C lies 0.67 Å from a 4-fold site of C, with 1 C at 1.24 Å, 1 Si at 1.78 Å and 1 Mg at 2.16 Å. Those two atoms are 2.16 Å apart. Of the host's other atoms, these have drawn apart: Si–C from 1.89 to 2.77 Å."}}, {"method": "HSE06, with r²SCAN's change to the finer mesh in its energy", "charge": -1, "stable_for_fermi_levels_eV": [1.87, 2.51], "net_spin_μB": 1, "structure": "One Mg lies on a 4-fold site of Si, with 5 C at 2.05 to 2.22 Å. One C lies 0.67 Å from a 4-fold site of C, with 1 C at 1.27 Å, 2 Si at 1.79 to 1.95 Å and 1 Mg at 2.22 Å. Those two atoms are 2.22 Å apart. Of the host's other atoms, these have drawn apart: Si–C from 1.88 to 2.80 Å. Its largest moments, in μB, are 0.28 on C and 0.28 on C.", "energy_eV": {"HSE06": -1528.668}, "of_which_Kumagai_Oba_correction_eV": 0.113, "nearest_atoms": ["C 0.32 -0.97 -0.44", "Mg -0.32 0.97 0.44", "C -0.95 -0.98 -0.43", "Si 1.52 -1.95 0.46", "Si -0.32 -0.95 -2.28", "C -2.06 1.75 -0.31", "C -0.32 0.76 2.48", "C 1.43 1.75 -0.31", "C 2.94 -1.00 -0.23"], "next_state_found": {"method": "HSE06, with r²SCAN's change to the finer mesh in its energy", "higher_by_eV": {"HSE06": 0.11}, "net_spin_μB": 1, "structure": "One Mg lies on a 4-fold site of Si, with 5 C at 2.05 to 2.30 Å. One C lies 0.72 Å from a 4-fold site of C, with 1 C at 1.27 Å, 1 Si at 1.73 Å and 1 Mg at 2.18 Å. Those two atoms are 2.18 Å apart. Of the host's other atoms, these have drawn apart: Si–C from 1.89 to 2.82 Å. Its largest moments, in μB, are 0.52 on C."}}, {"method": "HSE06, with r²SCAN's change to the finer mesh in its energy", "charge": -2, "stable_for_fermi_levels_eV": [2.51, 3.14], "net_spin_μB": 0, "structure": "One Mg lies on a 4-fold site of Si, with 5 C at 2.06 to 2.19 Å. One C lies 0.72 Å from a 4-fold site of C, with 1 C at 1.33 Å, 2 Si at 1.78 to 1.85 Å and 1 Mg at 2.18 Å. Those two atoms are 2.18 Å apart. Of the host's other atoms, these have drawn apart: Si–C from 1.88 to 2.81 Å.", "energy_eV": {"HSE06": -1526.156}, "of_which_Kumagai_Oba_correction_eV": 0.557, "nearest_atoms": ["C 0.34 -0.93 -0.46", "Mg -0.34 0.93 0.46", "C -0.99 -0.95 -0.46", "Si 1.45 -1.93 0.49", "Si -0.34 -0.95 -2.18", "C -2.08 1.75 -0.28", "C -0.33 0.74 2.51", "C 1.41 1.75 -0.27", "C 2.92 -1.03 -0.19"], "next_state_found": {"method": "HSE06", "higher_by_eV": {"HSE06": 0.45}, "net_spin_μB": 0, "structure": "One Mg lies on a 4-fold site of Si, with 5 C at 2.04 to 2.30 Å. One C lies 0.92 Å from a 4-fold site of C, with 1 C at 1.33 Å, 2 Si at 1.75 to 2.01 Å and 1 Mg at 2.12 Å. Those two atoms are 2.12 Å apart. Of the host's other atoms, these have drawn apart: Si–C from 1.89 to 2.68 Å."}}, {"method": "HSE06, with r²SCAN's change to the finer mesh in its energy", "charge": -3, "stable_for_fermi_levels_eV": null, "net_spin_μB": 1, "structure": "One Mg lies on a 4-fold site of Si, with 5 C at 2.08 to 2.12 Å. One C lies 0.75 Å from a 4-fold site of C, with 1 C at 1.39 Å, 2 Si at 1.74 to 1.84 Å and 1 Mg at 2.11 Å. Those two atoms are 2.11 Å apart. Of the host's other atoms, these have drawn apart: Si–C from 1.88 to 2.81 Å. Its largest moments, in μB, are 0.25 on C and 0.24 on C.", "energy_eV": {"HSE06": -1522.242}, "of_which_Kumagai_Oba_correction_eV": 1.331}], "search": {"charges_tried": [-4, -3, -2, -1, 0, 1, 2, 3, 4], "r2SCAN_relaxations_in_the_small_cell": 586, "r2SCAN_relaxations_in_the_main_cell": 64, "HSE06_relaxations": 32}, "host_crystal": {"lattice": "relaxed in r²SCAN", "primitive_cell_Å": ["3.0775 0.0000 0.0000", "-1.5388 2.6652 0.0000", "0.0000 0.0000 10.0765"], "atoms_Å": ["Si 0.0000 0.0000 10.0762", "Si 0.0000 0.0000 5.0380", "Si 0.0000 1.7768 2.5194", "Si 1.5388 0.8884 7.5577", "C 0.0000 0.0000 1.8885", "C 0.0000 0.0000 6.9268", "C 0.0000 1.7768 4.4143", "C 1.5388 0.8884 9.4526"], "static_permittivity_in_r2SCAN_xx_yy_zz": [9.7, 9.7, 10.4], "supercells": {"small": {"atoms": 96, "nearest_image_Å": 10.7}, "main": {"atoms": 160, "nearest_image_Å": 12.3, "matrix": [[0, 4, 0], [2, -1, -1], [-5, -2, 0]], "k_point": [0.188, 0.145, 0.25]}, "large": {"atoms": 320, "nearest_image_Å": 15.9}}}, "notes_on_the_results": {"notes_with_values_in_HSE06_unless_they_name_another_method": ["Mg_Si–C_i(+2) is metastable: in r²SCAN the same atoms are 0.77 eV lower as another defect, which isn't counted and wasn't itself searched. There: One Mg lies between the sites, with 7 C at 1.96 to 2.57 Å and 4 Si at 2.28 to 2.46 Å. One C lies 0.42 Å from a 4-fold site of Si, with 3 C at 1.51 to 1.65 Å and 1 Mg at 2.07 Å. Those two atoms are 2.07 Å apart.", "In r²SCAN, at some Fermi levels, the atoms of Mg_Si–C_i are lower as another defect of charge +2, which isn't counted. There: One Mg lies between the sites, with 7 C at 1.96 to 2.57 Å and 4 Si at 2.28 to 2.46 Å. One C lies 0.42 Å from a 4-fold site of Si, with 3 C at 1.51 to 1.65 Å and 1 Mg at 2.07 Å. Those two atoms are 2.07 Å apart.", "C_i(0) has another spin within 0.1 eV, so its spin is undecided."]}, "run_times": ["search of many r²SCAN relaxations, four at a time, in the small cell, 14 runs (96 to 97 atoms): 590 to 1,946 s each on 16 vCPUs (AMD EPYC).", "r²SCAN relaxation, in the main cell, 65 runs: 28 to 220 s each on 8 vCPUs (AMD EPYC, Intel Xeon).", "HSE06 band edges, in the primitive cell (8 atoms): 8 s on 32 vCPUs (AMD EPYC).", "r²SCAN band edges, in the primitive cell, 2 runs (8 atoms): 6 to 10 s each on 32 vCPUs (AMD EPYC).", "HSE06 relaxation, in the main cell, 33 runs: 5 to 13 s each on one H100.", "r²SCAN single point, in the main cell on 2×2×2 k-points, 43 runs: 25 to 96 s each on 16 vCPUs (AMD EPYC, Intel Xeon).", "r²SCAN single point, in the main cell, 18 runs: 21 to 60 s each on 8 vCPUs (AMD EPYC, Intel Xeon).", "r²SCAN relaxation, in the large cell: 31 s on 32 vCPUs (AMD EPYC).", "r²SCAN relaxation, in the large cell, 5 runs: 5 to 7 s each on one H100."]}